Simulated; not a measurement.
{"formula": "RbAuH3", "space_group": "I4/mmm", "property": "Mössbauer parameters", "of": {"nucleus": "197Au"}, "method": {"name": "r²SCAN", "program": "dft", "known_error": "Those of linear gold(I) were 11 to 38% too small, and those of square-planar gold(III) up to 1.9 mm/s off, most of all where the measured one is near zero."}, "notes": ["Spin–orbit coupling is left out, which can move the gradients at and beside Au. In our tests it moved some heavy elements' by next to nothing, and Bi's in Bi₂Se₃ by over half.", "The line was fitted to shifts from −1.47 to +2.45 mm/s, so one outside that range may be further off.", "The remaining notes are on the crystal's structure and ground state.", "The gap in r²SCAN is typically 20 to 30% too narrow, by our tests."], "structure": {"cell": {"a": 6.092, "c": 8.739}, "sites": [["Rb", "4d", 0, 0.5, 0.25], ["Au", "2a", 0, 0, 0], ["Au", "2b", 0, 0, 0.5], ["H", "4e", 0, 0, 0.1891], ["H", "8h", 0.309, 0.309, 0]], "relaxed_in": "r²SCAN", "starting_structure": "a calculated one, made by putting other elements into a structure from the Materials Project or the Crystallography Open Database and relaxing it with the learned potential PET-OMat"}, "values": {"sites": {"Au1": {"isomer_shift_mm_per_s": null, "quadrupole_splitting_mm_per_s": -9.72, "Vzz_1e21_V_per_m2": -91.6, "asymmetry": 0, "Vzz_axis": "along c (towards a neighbouring H)"}, "Au2": {"isomer_shift_mm_per_s": null, "quadrupole_splitting_mm_per_s": 8.88, "Vzz_1e21_V_per_m2": 83.7, "asymmetry": 0, "Vzz_axis": "along c"}}}, "ground_state": {"method": "r²SCAN", "program": "dft", "energy_above_hull_meV_per_atom": 4, "magnetic_order": "none"}, "notes_on_the_results": {"notes": ["The parameters are for atoms at rest. Velocities are for the γ ray of 77.3 keV. The splitting has the sign of eQVzz, for the ground level's tabulated quadrupole moment Q of +547 mb (Stone, IAEA, INDC(NDS)-0833, 2021). A site's number counts its element's sites in the structure's order.", "At Au1 the isomer shift comes out as +5.17 mm/s.", "At Au2 the isomer shift comes out as +5.09 mm/s.", "By Löwdin's projections in the DFT code, Au1's d orbitals hold 9.72 electrons, and dxy + dx²−y² − (dxz + dyz)/2 − dz² is +0.22, with z along the axis of Vzz; Au2's d orbitals hold 9.46 electrons, and dxy + dx²−y² − (dxz + dyz)/2 − dz² is −0.37, with z along the axis of Vzz. These counts move charge from anions to cations, so they compare only between sites with like neighbours, and to about 0.03 electron. A positive imbalance makes Vzz more positive, but uneven p orbitals, which aren't counted, often outweigh it.", "The isomer shift is against a source in Pt, from the density at the nucleus by a straight line that is fitted to the measured shifts of 12 sites. It misses those by nearly a fifth of their range, so the shift isn't given as a value.", "The remaining notes are on the crystal's structure and ground state.", "The crystal's relaxation began in space group Immm with 10 atoms in the primitive cell, and ended within 0.03 Å of the higher symmetry of space group I4/mmm."]}, "run_times": {"this_property": ["r²SCAN single point with electric field gradients (10 atoms, 6×6×6 k-mesh): 23 s on 4 vCPUs (Intel Xeon).", "r²SCAN single point (10 atoms, 6×6×6 k-mesh): 10 s on 4 vCPUs (Intel Xeon).", "Together these used 2.2 vCPU-minutes."]}}